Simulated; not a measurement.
{"property": "capture of carriers at a defect's level", "host": "monoclinic HfO₂", "formula": "HfO2", "space_group": "P2_1/c", "defect": "Mg on a site of Hf next to Sc on a site of Hf", "symbol": "Mg_Hf–Sc_Hf", "level": "(-1/-2)", "method": "Every value is calculated by DFT, and not measured, in our plane-wave PAW DFT code. Each is under its method's name: the screened hybrid HSE06; DD-r²SCAN, which is r²SCAN with a share of 1/ε∞ = 0.22 of unscreened exact exchange; the middle-range hybrid HISS; or plain r²SCAN, whose gap is too narrow. The cell has 144 sites, on r²SCAN's lattice, with one mean-value k-point and smooth cutoffs centred on 510 eV (HSE06 and HISS) and 540 eV (DD-r²SCAN and r²SCAN). Each charge's start came from a search of many sites, shapes and spins in r²SCAN and HSE06, on an earlier build. HSE06 relaxed those starts. To find two states that a downhill path joins, one charge's structure is then given the other charge and relaxed. Each method relaxed both states at those spins, and followed each along the line through the minima, with closed shells kept unpolarised. Lower electronic states were searched for at both minima's structures, and not at the other points. The points take a looser SCF tolerance than the default, which moved a test's energy by under 0.2 meV. Where the carrier leaves its orbital on the defect, the difference of the two curves is extended as a straight line. Levels have Kumagai and Oba's correction (Phys. Rev. B 89, 195205), and count from that method's own band edges. The ions beyond the cell are added, as a second vibration that a point charge displaces, to the relaxation energies, Huang–Rhys factors, light, barriers and cross-sections. Cross-sections follow Alkauskas, Yan and Van de Walle (Phys. Rev. B 90, 075202), on each method's anharmonic curves. All take HSE06's electron–phonon coupling with the bands within 26 meV of the edge, uncorrected for the cell's charge, and a point charge's Sommerfeld factor at HSE06's harmonic mean mass. That analysis is by our own code. There is no spin–orbit coupling, dispersion term, vibrational entropy or narrowing of the gap by vibrations.", "lab_check": {"result": "This kind missed most of the marks that were set before it was compared with measurements. Only its levels passed. The figures are HSE06's, mostly for Si, Ge and GaN, and no gate oxide or silicon nitride was checked.", "levels": "Passed in HSE06 and DD-r²SCAN, and missed in the other two. 55 of 57 were found, and missed by 0.13 eV on average (10% of the gap), and by up to 0.67. DD-r²SCAN's missed by 0.13, HISS's by 0.18 and r²SCAN's by 0.28. Differences within a host missed by 0.14 eV, which is 90% of their mean size, though those over 0.2 eV had the right sign in 93% of pairs. The only three in oxides (Ga₂O₃ and ZnO) were all about 0.4 eV too shallow (34 to 71% of their depth). HSE06's gaps of GaN and AlN are 8% too narrow, and the other hybrids' 5 to 16% too wide. Oxides' gaps may be further off.", "relaxation_energies": "Missed. 20 were too large by 0.17 eV on average (53% of the measured mean), as an offset and not a factor, and the other hybrids' were larger still. In GaN about 0.07 eV of that comes from how the measured ones are defined. Changes within a host were good to 28%, and those over 0.1 eV had the right sign in 96% of pairs. Ten phonon energies were 37% too low, largely as they leave out the ions beyond the cell.", "light": "Missed. All 16 energies were too low, by 0.45 eV on average (17%; DD-r²SCAN's missed by 12% and HISS's by 11%) and by up to 1.3 in ZnO, though changes over 0.2 eV within a host all had the right sign. Ten widths in GaN were within 11% on average, but their order was unreliable.", "cross_sections": "Missed badly. 30 of 44 got a value. The 16 that release under three times their relaxation energy were off by a median factor of 10, and by up to 10⁵. The other 14 were off by a median factor of about 6,000, and by up to 10¹⁰ or more, nearly all too low, as were all 7 at attractive centres.", "barriers": "Missed. The cross-sections' own had a value for only 11, which missed by 0.02 eV on average, or as much as their size. Of the 16 classical barriers on the curves, 8 were under 0.1 eV, and the rest were 0.12 to 2.3 eV. So a high barrier or a small cross-section here doesn't show that the real capture is slow."}, "known_error": "A random sample, of 69 levels of 25 defects, was repeated in HSE06 in a cell about twice as large, at one k-point. In gaps over 2 eV the levels moved by 0.3% of the gap on average, the relaxation energies by 1.5% of their mean and the barriers by 5% of theirs. In narrower gaps those were 1.3%, 7% and 27%, the last mostly in a few cases. Cross-sections typically moved under twofold, but at worst by over 10⁵ (in Ge). By the later, fuller set of those repeats, about one in nine distances between the minima, and one in seven Huang–Rhys factors, moved by 10% or more. Searching 26 crossings in all coordinates changed their barriers by about 20% of their mean, and lowered 5 by over 0.1 eV. In a small cell, VASP's HSE06 repeated 172 sums of the two relaxation energies to 0.3% of their mean in the wider gaps, and to 0.5% in the narrower. In one more it ended in another electronic state, and was 55% higher. A barrier that rests on an extended curve is rough. Searching 61 defects again, with three times the random moves, found a lower state at 7 of their 183 stable charges (4%).", "definitions": "Q is the mass-weighted distance along the straight line from the higher charge's minimum (x = 0) to the lower's (x = 1). A charge's relaxation energy is its energy at the other's structure above its own minimum. Its phonon energy is from the cell's curvature along Q about that minimum, and its Huang–Rhys factor counts the phonons in its relaxation. A barrier on the curves is the least classical energy at which the two states meet, with the carrier at its band's edge. Tunnelling or a crossing off the line can make a real activation energy far lower, and a repulsive centre's field adds to it. Marcus's is (released − λ)²/4λ, for the mean relaxation energy λ, where the two are within twofold. A capture is inverted if it releases more than the final charge's relaxation energy. Light's energies are vertical ones, between the level and that band's edge. They're given where they lie in the gap and both charges keep the carrier on the defect, and don't show that it glows. A width is at half height, for a Gaussian. It takes one vibration along the line for all those in the cell, and so is narrower than they would give wherever soft and stiff ones both take part. A cross-section is for direct capture by many phonons alone, into one final structure, and is the coefficient over √(3kT/m), with the density-of-states mass. It leaves out capture through excited or hydrogen-like states, other vibrations, Auger capture and light, so a real one can be far larger. The carrier is taken to be in its band, though many oxides trap holes by themselves. A host's atom between the sites, with an empty site beside it, has sometimes just swung aside by about 1 Å, with its bonds whole. A small v is a vacancy.", "notes_with_values_in_HSE06_unless_they_name_another_method": ["In this host HSE06 traps a hole with no defect, about 0.11 eV from its band's edge. So a defect binds one only by as much as its level is deeper than that.", "Some of these results are doubtful; see the notes after them."], "band_gap_eV": {"HSE06": 5.72, "DD-r²SCAN": 6.58, "HISS": 6.58, "r²SCAN": 4.59}, "level_above_valence_band_eV": {"HSE06": 0.84, "DD-r²SCAN": 1.34, "HISS": 1.42}, "distance_between_the_minima_u½Å": {"HSE06": 2.82, "DD-r²SCAN": 2.9, "HISS": 2.98}, "longest_move_of_an_atom_Å": {"HSE06": 0.17, "DD-r²SCAN": 0.18, "HISS": 0.2}, "part_of_each_relaxation_energy_from_ions_beyond_the_cell_eV": 0.28, "states": [{"charge": -1, "net_spin_μB": 0, "structure_in_HSE06": "One Mg lies on a 7-fold site of Hf, with 7 O at 2.07 to 2.38 Å. One Sc lies on a 7-fold site of Hf, with 7 O at 2.04 to 2.26 Å. Those two atoms are 4.14 Å apart.", "relaxation_is_a_rough_one_from_an_extended_curve_in": "HSE06, DD-r²SCAN and HISS", "relaxation_energy_eV": {"HSE06": 1.17, "DD-r²SCAN": 1.27, "HISS": 1.48}, "phonon_energy_meV": {"HSE06": 31, "DD-r²SCAN": 32, "HISS": 33}, "Huang_Rhys_factor": {"HSE06": 32.0, "DD-r²SCAN": 34.0, "HISS": 39.0}}, {"charge": -2, "net_spin_μB": 1, "structure_in_HSE06": "One Mg lies on a 7-fold site of Hf, with 7 O at 2.01 to 2.57 Å. Those two atoms are 4.09 Å apart.", "relaxation_energy_eV": {"HSE06": 1.28, "DD-r²SCAN": 1.42, "HISS": 1.55}, "phonon_energy_meV": {"HSE06": 36, "DD-r²SCAN": 36, "HISS": 37}, "Huang_Rhys_factor": {"HSE06": 31.0, "DD-r²SCAN": 35.0, "HISS": 37.0}}], "electron_capture": {"reaction": "Mg_Hf–Sc_Hf(-1) + e⁻ → Mg_Hf–Sc_Hf(-2)", "centre": "repulsive", "energy_released_eV": {"HSE06": 4.88, "DD-r²SCAN": 5.24, "HISS": 5.15}, "barrier_rests_on_an_extended_curve_in": "HSE06, DD-r²SCAN and HISS", "barrier_on_the_curves_eV": {"HSE06": "over 2.5", "DD-r²SCAN": "over 2.5"}, "Marcus's_barrier_eV": {"HSE06": "over 2.5", "DD-r²SCAN": "over 2.5", "HISS": 2.19}, "emitted_light_eV": {"HSE06": 3.59, "DD-r²SCAN": 3.81, "HISS": 3.61}, "its_width_at_0_K_eV": {"HSE06": 0.51, "DD-r²SCAN": 0.55, "HISS": 0.58}, "doubts_on_the_cross_section": "In HSE06 the capture releases over three times its relaxation energy, where one vibration gives far too little, and other routes usually take over.", "direct_multiphonon_cross_section_at_300_K_cm²": {"HSE06": "under 1e-24", "DD-r²SCAN": "under 1e-24", "HISS": "under 1e-24"}, "in_HSE06": {"coupling_eV_per_u½Å": 0.0096, "coupling_taken_at": "Mg_Hf–Sc_Hf(-1)", "Sommerfeld_factor_at_300_K": 0.009}}, "hole_capture": {"reaction": "Mg_Hf–Sc_Hf(-2) + h⁺ → Mg_Hf–Sc_Hf(-1)", "centre": "attractive", "energy_released_eV": {"HSE06": 0.84, "DD-r²SCAN": 1.34, "HISS": 1.42}, "barrier_rests_on_an_extended_curve_in": "HSE06, DD-r²SCAN and HISS", "barrier_on_the_curves_eV": {"HSE06": 0.03, "DD-r²SCAN": 0.0, "HISS": 0.0}, "Marcus's_barrier_eV": {"HSE06": 0.03, "DD-r²SCAN": 0.0, "HISS": 0.0}, "absorbed_light_that_frees_the_carrier_eV": {"HSE06": 2.13, "DD-r²SCAN": 2.77, "HISS": 2.97}, "doubts_on_the_cross_section": "A value over 1.4e-14 cm² passes what s-wave scattering allows at 300 K, so it only shows that the capture is very fast.", "direct_multiphonon_cross_section_at_300_K_cm²": {"HSE06": 9.8e-13, "DD-r²SCAN": 2.7e-12, "HISS": 2.4e-12}, "its_range_among_the_hybrids_in_decades": 0.4, "in_HSE06": {"coupling_eV_per_u½Å": 0.054, "coupling_taken_at": "Mg_Hf–Sc_Hf(-1)", "Sommerfeld_factor_at_300_K": 30.0, "coefficient_at_300_K_cm³_per_s": 6.5e-06, "cross_section_cm²": {"150 K": 1.8e-12, "450 K": 6.7e-13}, "its_activation_energy_near_300_K_eV": -0.02}}, "agreement_between_methods": {"the_level_lies": {"in the gap's lower half": "HSE06, DD-r²SCAN and HISS"}, "the_lower_barrier_on_the_curves_is": {"the hole's": "HSE06, DD-r²SCAN and HISS"}, "the_electron's_capture_is": {"inverted": "HSE06, DD-r²SCAN and HISS"}, "the_hole's_capture_is": {"not inverted": "HSE06 and HISS", "inverted": "DD-r²SCAN"}, "range_of_λ_among_the_hybrids_as_percent_of_its_mean": 21}, "atoms_in_HSE06": {"orbital_that_takes_the_carrier": "By Löwdin's projections at x = 0.5 and one k-point, which can make like atoms differ, it has 65% on O2 (mostly p), 8% on O14 (mostly p) and 6% on O16 (mostly p), and 5% on the half of the atoms that is furthest from the defect.", "bonds_and_near_distances_that_change_most_Å_from_-1_to_-2": ["O13–Mg1 2.377 → 2.565", "Hf2–O2 2.162 → 1.975", "Hf1–O2 2.231 → 2.070", "O18–Hf2 2.142 → 2.293", "O3–Mg1 2.132 → 2.243", "Hf1–O17 2.098 → 2.181"], "columns": "atom | place at x = 0, in Å from the defect's middle | move to x = 1, in Å | moments at x = 0 and 1, in μB | Bader charges likewise", "nearest_atoms": ["Mg1 | -1.55 -1.35 0.26 | 0.14 -0.08 0.04 | 0.00 0.01 | 1.77 1.77", "Sc1 | 1.55 1.35 -0.26 | 0.00 0.00 0.01 | -0.01 0.01 | 2.17 2.17", "O1 | 0.29 2.77 0.49 | 0.00 0.01 0.00 | -0.02 0.02 | -1.36 -1.36", "O2 | 0.22 -2.41 0.47 | 0.15 0.04 0.01 | 0.79 0.02 | -0.86 -1.39", "O3 | -3.04 -0.14 1.20 | 0.01 -0.01 -0.01 | 0.00 0.00 | -1.45 -1.44", "O4 | 3.09 2.46 -1.25 | 0.00 0.00 0.00 | 0.00 0.00 | -1.41 -1.41", "O5 | -2.54 -2.86 1.40 | 0.00 -0.01 0.01 | 0.01 0.00 | -1.43 -1.43", "O6 | 0.72 1.98 -2.13 | 0.01 0.00 -0.01 | 0.00 0.00 | -1.36 -1.36", "O7 | -0.18 0.07 -0.56 | -0.06 0.08 0.03 | -0.81 0.83 | -0.84 -0.84", "O8 | -2.11 -2.75 -1.25 | 0.02 0.00 0.00 | 0.00 0.00 | -1.43 -1.44", "O9 | -0.64 -0.57 2.07 | -0.01 -0.03 0.04 | -0.02 0.01 | -1.37 -1.38", "O10 | 2.15 -0.18 1.18 | 0.03 0.03 0.01 | 0.01 0.00 | -1.41 -1.41", "O11 | 2.65 2.38 1.40 | 0.00 0.01 0.00 | 0.00 0.00 | -1.41 -1.41", "O12 | 2.59 -0.26 -1.46 | 0.00 0.01 0.00 | -0.01 0.01 | -1.40 -1.40", "O13 | -2.58 -0.15 -1.51 | -0.02 0.02 -0.04 | 0.00 0.00 | -1.42 -1.40", "Hf1 | 1.04 -1.62 2.38 | -0.02 -0.06 -0.07 | 0.00 0.00 | 2.76 2.76", "O14 | -0.11 -3.21 3.00 | -0.01 -0.01 0.08 | 0.06 0.00 | -1.35 -1.37", "O15 | 0.75 -3.19 -2.10 | 0.01 -0.04 -0.05 | 0.03 0.00 | -1.35 -1.36", "O16 | -0.23 -4.92 -0.50 | -0.01 -0.04 -0.04 | 0.03 0.00 | -1.35 -1.37", "Hf2 | 1.55 -3.94 -0.28 | -0.08 0.10 0.04 | 0.01 0.00 | 2.76 2.74", "O17 | 1.71 -0.22 3.79 | 0.00 -0.01 -0.01 | 0.00 0.00 | -1.41 -1.42", "O18 | 2.57 -5.41 -1.46 | 0.01 -0.02 0.00 | 0.00 0.00 | -1.41 -1.41"]}, "curves_in_HSE06": {"columns": "x | Q in u½Å | the cell's energy in eV above its own minimum, of Mg_Hf–Sc_Hf(-1) | of Mg_Hf–Sc_Hf(-2). Brackets mark a point that the curve leaves out, as one charge's electrons are changing their state there or before it, and a dash one that wasn't obtained.", "points": ["-1.65 | -4.65 | 2.605 | (4.849)", "-1.21 | -3.42 | 1.402 | (3.424)", "-0.80 | -2.24 | 0.601 | (2.396)", "-0.39 | -1.11 | 0.147 | (1.652)", "0.00 | 0.00 | 0.000 | 1.001", "0.25 | 0.70 | 0.057 | 0.603", "0.50 | 1.41 | 0.219 | 0.281", "0.75 | 2.11 | (0.437) | 0.073", "1.00 | 2.82 | (0.533) | 0.000", "1.35 | 3.80 | (0.687) | 0.155", "1.68 | 4.74 | (1.129) | 0.616", "2.01 | 5.67 | (1.905) | 1.416", "2.35 | 6.62 | (3.079) | 2.617"]}, "host_crystal": {"primitive_cell_Å": ["5.1136 0.0000 -0.0068", "0.0000 5.1816 0.0000", "-0.8647 0.0000 5.2237"], "supercell_matrix": [[-1, 2, -1], [1, 2, 1], [2, -1, -1]], "nearest_image_Å": 12.4, "means_over_directions_in_r²SCAN": {"optical_permittivity": 4.55, "static_permittivity": 17.6, "mean_longitudinal_optical_phonon_meV": 83}, "masses_of_one_band_and_valley_in_HSE06": {"electron": {"density_of_states": 1.6, "harmonic_mean": 1.3}, "hole": {"density_of_states": 3.1, "harmonic_mean": 2.7}}}, "notes_on_the_results": {"notes_with_values_in_HSE06_unless_they_name_another_method": ["This Mg_Hf–Sc_Hf(-1) lies 1.01 eV above the lowest that was found at that charge, and so is metastable. The level between the two charges' lowest states is at 1.85 eV from the valence band's edge.", "Mg_Hf–Sc_Hf(-1) has opposed moments, and may be a broken-symmetry stand-in for its true spin state.", "Mg_Hf–Sc_Hf(-2) is never the lowest charge (a negative U), by at least 0.18 eV: -1 and -3 are equal at 1.67 eV from the valence band's edge.", "In HSE06, DD-r²SCAN and HISS Mg_Hf–Sc_Hf(-2) changes its electronic state on the way to the conduction band, probably as its remaining hole hops to the carrier's atom. Its curve is extended from before that change.", "In r²SCAN a carrier spread over the cell on relaxing, so there are no values."]}, "run_times": ["HSE06 relaxation and search for lower electronic states in our DFT code, 4 runs (144 atoms): 31 to 98 s each on one H100.", "HSE06 in our DFT code: both charges' relaxations, the points of both curves, and the searches for lower electronic states (144 atoms): 352 s on one H100.", "HSE06 relaxation of the perfect supercell, and band edges in the primitive cell, in our DFT code (144 atoms): 19 s on one H200.", "HSE06 electron–phonon couplings with the band edges in our DFT code (144 atoms): 128 s on one H100.", "DD-r²SCAN in our DFT code: both charges' relaxations, the points of both curves, and the searches for lower electronic states (144 atoms): 480 s on one H100.", "DD-r²SCAN relaxation of the perfect supercell, and band edges in the primitive cell, in our DFT code (144 atoms): 17 s on one H200.", "HISS in our DFT code: both charges' relaxations, the points of both curves, and the searches for lower electronic states (144 atoms): 476 s on one H100.", "HISS relaxation of the perfect supercell, and band edges in the primitive cell, in our DFT code (144 atoms): 49 s on one H200.", "r²SCAN in our DFT code: both charges' relaxations, the points of both curves, and the searches for lower electronic states (144 atoms): 1,534 s on 32 vCPUs (Intel Xeon 6975P-C).", "r²SCAN relaxation of the perfect supercell, and band edges in the primitive cell, in our DFT code (144 atoms): 20 s on 32 vCPUs (AMD EPYC)."]}